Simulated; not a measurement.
{"formula": "Cs5Au2Po", "space_group": "I4/mcm", "property": "electric field gradients and quadrupole couplings", "method": {"name": "r²SCAN", "program": "dft", "known_error": "These runs use's own PAW data, which differ from the ground state's."}, "notes": ["The gradients are for atoms at rest. Vzz is the tensor's principal value of largest size. A coupling is the size of eQVzz/h, for the isotope's tabulated quadrupole moment Q (Stone, IAEA, INDC(NDS)-0833, 2021). A site's number counts its element's sites in the structure's order.", "Spin–orbit coupling is left out, which can move the gradients at and beside Au and Po. In our tests it moved some heavy elements' by next to nothing, and Bi's in Bi₂Se₃ by over half.", "We haven't compared a gradient at Po with measurement, so the known error doesn't cover it.", "The remaining notes are on the crystal's structure and ground state.", "Nearly all the compounds of Po from which the hull is built are copies of like elements' compounds, so a missing competing phase is likelier than usual."], "caution": "Some of these results are doubtful; see the notes after them.", "structure": {"cell": {"a": 9.539, "c": 17.438}, "sites": [["Cs", "4c", 0, 0, 0], ["Cs", "16l", 0.1798, 0.6798, 0.1387], ["Au", "8h", 0.3931, 0.8931, 0], ["Po", "4a", 0, 0, 0.25]], "relaxed_in": "r²SCAN", "starting_structure": "a guess, made by putting other elements into another crystal's structure, with its cell estimated from like compounds, by learned potentials and a fit to DFT's volumes"}, "values": {"sites": {"Cs1": {"Vzz_1e21_V_per_m2": -0.27, "asymmetry": 0.0, "isotope": "133Cs", "quadrupole_coupling_size_MHz": 0.022, "highest_NQR_line_MHz": 0.005}, "Cs2": {"Vzz_1e21_V_per_m2": 4.38, "asymmetry": 0.24, "isotope": "133Cs", "quadrupole_coupling_size_MHz": 0.364, "highest_NQR_line_MHz": 0.077}, "Au": {"Vzz_1e21_V_per_m2": -12.3, "asymmetry": 0.7, "Vzz_axis": "at right angles to c (towards a neighbouring Au)", "isotope": "197Au", "quadrupole_coupling_size_MHz": 163, "highest_NQR_line_MHz": 87.9}, "Po": {"Vzz_1e21_V_per_m2": 7.26, "asymmetry": 0.0}}}, "ground_state": {"method": "r²SCAN", "program": "dft", "energy_above_hull_meV_per_atom": 4, "magnetic_order": "none"}, "notes_on_the_results": {"notes": ["By Löwdin's projections in the DFT code, Au's d orbitals hold 9.80 electrons, and dxy + dx²−y² − (dxz + dyz)/2 − dz² is +0.01, with z along the axis of Vzz. These counts move charge from anions to cations, so they compare only between sites with like neighbours, and to about 0.03 electron. A positive imbalance makes Vzz more positive, but uneven p orbitals, which aren't counted, often outweigh it.", "The gradient at Au is less sure than the known error says. Those of linear gold(I) were 11 to 38% too small, and those of square-planar gold(III) up to 1.9 mm/s off, most of all where the measured one is near zero.", "At Cs1, Cs2 and Po, a coarser mesh of k-points may change the gradient by up to a quarter, or by 0.04 × 10²¹ V/m² where it is small."]}, "run_times": {"this_property": ["r²SCAN single point with electric field gradients (16 atoms, 245 k-points): 1.8 min on 4 vCPUs (Intel Xeon).", "r²SCAN single point with electric field gradients on a coarser k-mesh as a check (16 atoms, 147 k-points): 1.9 min on 4 vCPUs (Intel Xeon).", "r²SCAN single point (16 atoms, 147 k-points): 44 s on 16 vCPUs (Intel Xeon).", "Together these used 27 vCPU-minutes."]}}